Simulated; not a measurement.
{"formula": "Sr3Cu4", "space_group": "Cmcm", "property": "Bader charges", "method": {"name": "r²SCAN, with Bader's analysis of the density", "program": "our DFT code", "known_error": "In our tests on over 100 crystals, our DFT code's and VASP's mean charges of an element differed by 0.01 e in the median, and by about 0.3 e at most, in perchlorates, where our DFT code's match a calculation with all the electrons."}, "notes": ["Sites are numbered by element in the order of the structure's list, and are given only where an element's atoms differ by 0.05 e or more.", "A Bader charge is not an oxidation state: in a salt it's usually smaller, and in an alloy it also counts how the atoms share the space.", "Our own script averages the atoms' charges, and gives any maximum of the density on a bond between two like atoms of a non-metal or metalloid to those atoms.", "Electrons between the atoms, as in an electride, count as an atom's unless the density has a maximum there."], "structure": {"cell": {"a": 4.395, "b": 11.135, "c": 13.849}, "sites": [["Sr", "4c", 0, 0.016, 0.25], ["Sr", "8f", 0, 0.2679, 0.6043], ["Cu", "4a", 0, 0, 0], ["Cu", "4c", 0, 0.3298, 0.25], ["Cu", "8f", 0, 0.4462, 0.0792]], "relaxed_in": "r²SCAN", "starting_structure": "a calculated one from the Alexandria database"}, "values": {"mean_charges_e": {"Sr": 1.21, "Cu": -0.91}, "charges_of_unlike_sites_e": {"Cu1": -0.73, "Cu2": -1.3, "Cu3": -0.8}, "mean_basin_volumes_Å3": {"Sr": 22.0, "Cu": 25.8}}, "ground_state": {"method": "r²SCAN", "program": "our DFT code", "energy_above_hull_meV_per_atom": 71, "magnetic_order": "none"}, "run_times": {"this_property": ["Our DFT code, r²SCAN single point with Bader charges (14 atoms, 288 k-points): 28 s on 16 vCPUs (AMD EPYC)."]}}